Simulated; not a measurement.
{"formula": "CoAs3", "space_group": "Im-3", "property": "relaxed structure and ground state", "method": {"name": "optB88-vdW", "program": "VASP 6.6.1", "in_general": "The crystal is relaxed with density functional theory in VASP, a plane-wave PAW code, using optB88-vdW, a nonlocal van der Waals functional, with spin. DFT starts from a learned potential's guess (PET-MAD or PET-OMat) where that lies near the starting structure, and from the starting structure too where the guess goes far. A few collinear magnetic orders are tried wherever a moment survives, and the relaxation keeps the starting symmetry unless such an order lowers it. All this is at 0 K, for perfectly ordered crystals, without zero-point energy, spin–orbit coupling or a Hubbard U. VASP gives the energies, forces and stresses, and our own optimiser moves the atoms and the cell, with the stress corrected for the finite cutoff."}, "structure": {"cell": {"a": 8.28}, "sites": [["Co", "8c", 0.25, 0.25, 0.25], ["As", "24g", 0, 0.1512, 0.3409]], "relaxed_in": "optB88-vdW", "starting_structure": "a measured one from the Crystallography Open Database", "before_relaxation": {"space_group": "Im-3", "cell": {"a": 8.195}, "sites": [["Co", "8c", 0.25, 0.25, 0.25], ["As", "24g", 0, 0.1503, 0.3431]]}}, "values": {"volume_Å3_per_atom": 17.74, "density_g_per_cm3": 6.64, "formation_energy_eV_per_atom": -0.282, "band_gap_eV": 0.0, "magnetic_order": "none"}, "measured": ["Measured at an unlisted temperature: a = 8.195 Å (Mandel and Donohue, Acta Crystallographica B 27, 2288, 1971; COD 2106188). The relaxed volume is 3.1% larger. In the measured cell, the relaxed fractional coordinates put every atom within 0.02 Å of its measured place."], "notes_on_the_results": {"notes": ["Relaxed CoAs₃: space group Im-3, 16 atoms in the primitive cell, 17.74 Å³ per atom, 6.64 g/cm³", "Neighbours: Co has 6 As at 2.35 Å [CoAs₆ octahedron, angles 85 to 95°]. As has 2 Co at 2.35 Å and 2 As at 2.50 and 2.64 Å.", "Formation energy: −0.282 eV per atom, from ferromagnetic hcp Co (space group P6_3/mmc) and grey As (space group R-3m).", "Magnetism: no moments. No lower state came from starting with parallel spins.", "Band gap (optB88-vdW): none, or under 0.05 eV, as the valence and conduction bands touch or nearly do. The density of states at the Fermi level, averaged over about 0.1 eV, is under 0.02 per eV per atom."]}, "run_times": {"this_calculation": ["VASP, optB88-vdW single point, 5 runs (16 atoms): from 45 s (5×5×5 k-mesh, light settings) to 2.1 min (5×5×5 k-mesh, spin-polarised, light settings) on 32 vCPUs, summing to 7.8 min.", "The learned potential PET-OMat, finite-difference Hessian to precondition DFT's relaxation (16 atoms): 9 s on 4 vCPUs (AMD EPYC).", "VASP, optB88-vdW relaxation (16 atoms, 5×5×5 k-mesh, 3 steps): 4.1 min on 32 vCPUs (AMD EPYC).", "VASP, optB88-vdW single point with band energies (16 atoms, 6×6×6 k-mesh, bands at 122 k-points): 5.9 min on 32 vCPUs (AMD EPYC).", "Together these used 9.5 vCPU-hours."]}}